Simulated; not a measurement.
{"formula": "SrBiNbO6", "space_group": "P-31c", "property": "large polarons", "method": {"name": "r²SCAN, by Fröhlich's model and Feynman's solution of it, from the band masses, the Born charges and the vibrations at Γ", "program": "dft", "known_error": "In our tests on six simple semiconductors and halides, the electrons' coupling lay within 20% of the value that follows from measurements in five (listed by Devreese, arXiv:cond-mat/0004497) and was half of it in CuCl (whose measured phonon we took from memory), and holes, edges of d or f bands and compounds of Pb, Bi or Po weren't tested."}, "notes": ["Spin–orbit coupling is left out. Where an edge is made of the levels of Bi, other than s levels, it can change that carrier's mass severalfold, and the other values change with the mass.", "Masses are in electron masses, at the polar phonons' energy from each band edge, and α is the Fröhlich coupling. The model leaves out short-range forces, which can trap a carrier whatever its α.", "Here k is in the reciprocal vectors of the cell that is given.", "The remaining notes are on the crystal's structure and ground state.", "The gap in r²SCAN is typically 20 to 30% too narrow, by our tests."], "values": {"electron_frohlich_coupling": null, "electron_polaron_binding_meV": null, "electron_polaron_mass_m_e": null, "hole_frohlich_coupling": 6.1, "hole_polaron_binding_meV": null, "hole_polaron_mass_m_e": null, "mean_longitudinal_polar_phonon_meV": 57}, "structure": {"cell": {"a": 5.479, "c": 10.586}, "sites": [["Sr", "2b", 0, 0, 0], ["Bi", "2c", "1/3", "2/3", 0.25], ["Nb", "2d", "2/3", "1/3", 0.25], ["O", "12i", 0.0139, 0.386, 0.6436]], "relaxed_in": "r²SCAN", "starting_structure": "a calculated one from the Alexandria database"}, "ground_state": {"method": "r²SCAN", "program": "dft", "energy_above_hull_meV_per_atom": 87, "magnetic_order": "none"}, "notes_on_the_results": {"notes": ["ε∞ is 4.45 and ε₀ is 19.4, and 1/ε∞ − 1/ε₀, as a mean over directions, is 0.176. The longitudinal polar modes that screen most lie between 32 and 80 meV.", "Electrons, at Γ: by our interpolation, one of their bands is flat, or curves the other way, in some direction, so no mass is given, and the model isn't applied.", "Holes, at a point near k = (0.65, −0.31, 0.48): the conductivity mass is 5.6, and α uses ⟨√m⟩² = 5.0. Summed over the polar modes, α is 6.10, and with a mean phonon of 59 meV the length √(ħ/2mω) is 3.6 Å. The polaron is bound by 401 meV, and its mass is 49. With the band's anisotropy, the coupling adds to the polaron's mass, to first order, as α = 6.95 would in a round band. The polaron's binding and mass count as no value, since so strongly coupled a carrier may well trap itself and hop, which a large polaron's model doesn't describe.", "Each band within 0.12 eV of an edge is calculated out to 0.4 Å⁻¹ from it, and interpolated smoothly between the calculated directions. The conductivity mass is from the carriers' mean squared speed in those bands, by Boltzmann's weights. Their kT is set to two fifths of the phonons' energy, so that a parabolic band's current would be carried at that energy.", "For the coupling and the range of masses, a band is taken as a parabola in each direction, which understates α and the polaron's mass where it flattens further out. Where it doesn't reach the phonons' energy, the parabola is fitted where it comes nearest to that, and is rough. In the coupling, a split-off band counts by its Boltzmann factor at 300 K, or is left out if it's over 0.04 eV away and flat in some direction. A polaron's mass is the conductivity mass times the factor that Feynman's whole solution gives for the ellipsoid that best fits its band."]}, "run_times": {"this_property": ["r²SCAN DFPT Γ-point phonons, permittivity and Born charges with their ground state (18 atoms, 75 k-points, further k-points of its own for the field's response): 1.7 min on 16 vCPUs (Intel Xeon).", "r²SCAN single point with band energies, 2 runs (18 atoms, 48 k-points): 10 s (bands at 56 k-points) and 21 s (bands at 197 k-points) on 16 vCPUs (Intel Xeon).", "r²SCAN single point with band energies, 2 runs (18 atoms, 48 k-points): 11 s (bands at 1 k-point) and 16 s (bands at 6 k-points) on 4 vCPUs (Intel Xeon).", "r²SCAN single point with band energies (18 atoms, 48 k-points, bands at 169 k-points): 55 s on 4 vCPUs (Intel Xeon).", "Together these used 40 vCPU-minutes."]}}